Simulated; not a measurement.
{"formula": "Sn3N4", "space_group": "Fd-3m", "property": "the elastic constants, and the bulk, shear and Young's moduli, in a hybrid", "method": {"name": "small strains in a hybrid, starting from the crystal as relaxed in PBE0", "program": "dft", "run_in": "PBE0", "as_run": ["The DFT code strained the relaxed crystal in PBE0. Its stresses are corrected for a coarse k-mesh by runs of r²SCAN."], "in_general": "The crystal is strained slightly along each independent direction, in the hybrid that relaxed it and its own magnetic order. Each cell's atoms are relaxed on a coarse k-mesh, and r²SCAN's change of stress on a fine one corrects for that, except in a magnetic or correlated insulator, or where a strain nearly closes r²SCAN's gap. The moduli are Hill's means at 0 K. The DFT code relaxes the crystal and each strained cell's atoms, and gives the stresses. Our own scripts combine them and fit the constants."}, "notes": ["The DFT code strained the relaxed crystal in PBE0. Its stresses are corrected for a coarse k-mesh by runs of r²SCAN."], "structure": {"origin_choice": 2, "cell": {"a": 8.996}, "sites": [["Sn", "8a", 0.125, 0.125, 0.125], ["Sn", "16d", 0.5, 0.5, 0.5], ["N", "32e", 0.2588, 0.2588, 0.2588]], "relaxed_in": "PBE0", "starting_structure": "a calculated one from the Materials Project"}, "values": {"bulk_modulus_in_GPa": 199, "shear_modulus_in_GPa": 112, "Young's_modulus_in_GPa": 284}, "notes_on_the_results": {"notes": ["Elastic constants in GPa (atoms relaxed under strains of about 1%): C₁₁ = 299, C₁₂ = 149, C₄₄ = 147.", "A polycrystal, by Hill's mean: bulk modulus 199 GPa, shear modulus 112 GPa, Young's modulus 284 GPa, Poisson's ratio 0.26.", "Held at PBE0's lattice and not its own, and with its atoms relaxed, r²SCAN gives a bulk modulus of 200 GPa and a shear modulus of 109 GPa."]}, "run_times": {"this_calculation": ["r²SCAN relaxation in a fixed cell for the elastic constants (14 atoms, 5×5×5 k-mesh, 1 step): 4 s on 4 vCPUs (AMD EPYC).", "r²SCAN relaxation in a fixed cell for the elastic constants, 2 runs (14 atoms, 5×5×5 k-mesh, 3 steps): 8 s each on 16 vCPUs (AMD EPYC).", "PBE0 relaxation in a fixed cell for the elastic constants, 2 runs (14 atoms, 3×3×3 k-mesh, 3 steps): 16 to 36 s each on 16 vCPUs (Intel Xeon).", "r²SCAN single point for the elastic constants, 4 runs (14 atoms): from 5 s (3×3×3 k-mesh) to 8 s (5×5×5 k-mesh) on 4 vCPUs (AMD EPYC), summing to 26 s.", "Together these used 20 vCPU-minutes."]}}